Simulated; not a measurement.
{"material": "W(110) on WO₂(111) (tugarinovite structure)", "family": "metal films on metallic oxides", "design": {"metal": "W(110)", "substrate": "WO2(111)"}, "interface": "W(110) on WO₂(111) (tugarinovite structure)", "metal_structure": "bcc", "model": "A clean film on a clean face, at 0 K. It is strained to a common cell with at least six of its atoms to a layer, and never to a smaller one or a multiple of that, even where the two lattices match, so it usually meets the face at many different sites. The work of adhesion is the work to part them, or twice the metal's surface energy if that is less. The contact angle follows from it by the Young–Dupré equation.", "method": "r²SCAN+rVV10 with PAW at 450 eV, in the DFT code. The learned potential PET-MAD searched for the face's reconstruction and the film's placing, and DFT relaxed the lowest that it found, with the ceramic's lower half held and the film's outer layers rigid. There is no dipole correction. Each material's crystal and surface energy, and an insulator's band edges, were calculated once beforehand, and aren't among this design's timed runs.", "check_against_measurements": {"summary": "No measurement of wetting was found for these crystals, so the values are unchecked. On insulating oxides and halides, the same method's changes were 0.73 J/m² off, against 0.84 for predicting none.", "properties": {}}, "known_limit": "There is no Hubbard U, and no spin unless the metal is a magnet, so the oxide's metal ions at the cut face may be poorly described.", "work_of_adhesion_J_per_m2": 2.68, "work_to_part_J_per_m2": 2.68, "work_to_part_before_sides_relax_J_per_m2": 4.23, "work_to_part_by_PET_MAD_J_per_m2": 2.13, "given_back_as_sides_relax_J_per_m2": {"film": 0.1, "ceramic": 1.45}, "contact_angle_degrees": 108, "metal_surface_energy_J_per_m2": 3.91, "ceramic_surface_energy_mean_of_both_faces_J_per_m2": 2.12, "first_layer_above_highest_ceramic_atom_angstrom": 1.58, "first_layer_to_nearest_ceramic_atom": {"W–O": {"least_angstrom": 2.01, "mean_angstrom": 2.44, "film_atoms": 16, "film_atoms_near_the_least": 9, "near_means_within_angstrom": 0.35}, "W–W": {"least_angstrom": 2.61, "mean_angstrom": 2.86, "film_atoms": 16, "film_atoms_near_the_least": 12, "near_means_within_angstrom": 0.35}}, "in_the_top_angstrom_of_a_cell_of_the_bare_face": "4 O and 4 W", "area_angstrom2": 109.7, "film_principal_strains": [0.0076, -0.0372], "angle_as_laid_between_film_shortest_in_plane_bond_and_face_shortest_repeat_degrees": 9.7, "k_mesh": [4, 2, 1], "crystals": ["WO₂ is indexed in P21/c, with a = 5.550 Å, b = 4.898 Å, c = 5.660 Å, β = 120.7°, as DFT relaxed it. It started from the Crystallography Open Database's entry 1548686, which PET-MAD relaxed first."], "structure_relaxed_by_PET_MAD": {"cell_angstrom": [[4.935, 5.628, 0.0], [-9.617, 11.256, 0.0], [0.0, 0.0, 28.203]], "elements": ["O", "O", "O", "O", "O", "O", "O", "O", "W", "W", "W", "W", "W", "W", "W", "W", "O", "O", "O", "O", "O", "O", "O", "O", "O", "O", "O", "O", "O", "O", "O", "O", "W", "W", "W", "W", "W", "W", "W", "W", "O", "O", "O", "O", "O", "O", "O", "O", "O", "O", "O", "O", "O", "O", "O", "O", "W", "W", "W", "W", "W", "W", "W", "W", "O", "O", "O", "O", "O", "O", "O", "O", "O", "O", "O", "O", "O", "O", "O", "O", "W", "W", "W", "W", "W", "W", "W", "W", "O", "O", "O", "O", "O", "O", "O", "O", "W", "W", "W", "W", "W", "W", "W", "W", "W", "W", "W", "W", "W", "W", "W", "W", "W", "W", "W", "W", "W", "W", "W", "W", "W", "W", "W", "W", "W", "W", "W", "W", "W", "W", "W", "W", "W", "W", "W", "W", "W", "W", "W", "W", "W", "W", "W", "W", "W", "W", "W", "W", "W", "W", "W", "W", "W", "W", "W", "W", "W", "W", "W", "W"], "positions_angstrom": [[3.621, 4.929, 5.549], [-1.187, 10.557, 5.549], [-1.42, 2.068, 5.564], [-6.228, 7.696, 5.564], [-1.287, 7.755, 5.54], [-6.096, 13.383, 5.54], [-1.173, 4.89, 5.5], [-5.982, 10.518, 5.5], [2.472, 6.156, 6.347], [-2.337, 11.784, 6.347], [-0.227, 3.298, 6.296], [-5.036, 8.926, 6.296], [-0.156, 9.03, 6.317], [-4.964, 14.658, 6.317], [-2.28, 6.177, 6.277], [-7.088, 11.805, 6.277], [1.093, 7.518, 6.783], [-3.715, 13.146, 6.783], [1.204, 4.653, 6.818], [-3.605, 10.281, 6.818], [-3.592, 4.696, 6.73], [-8.4, 10.324, 6.73], [1.031, 1.823, 6.776], [-3.777, 7.451, 6.776], [-1.192, 3.767, 7.881], [-6.001, 9.395, 7.881], [-1.31, 6.621, 7.881], [-6.119, 12.249, 7.881], [3.46, 6.588, 7.936], [-1.348, 12.216, 7.936], [-1.152, 9.449, 7.915], [-5.96, 15.077, 7.915], [-2.502, 5.08, 8.442], [-7.311, 10.708, 8.442], [0.036, 7.94, 8.478], [-4.773, 13.568, 8.478], [-0.069, 2.204, 8.479], [-4.878, 7.832, 8.479], [2.264, 5.066, 8.521], [-2.544, 10.694, 8.521], [-3.781, 6.236, 9.221], [-8.59, 11.864, 9.221], [1.415, 9.157, 9.251], [-3.394, 14.785, 9.251], [1.187, 3.401, 9.259], [-3.622, 9.029, 9.259], [0.926, 6.296, 9.335], [-3.883, 11.924, 9.335], [-1.047, 7.938, 10.209], [-5.852, 13.538, 10.264], [3.333, 5.053, 10.239], [-1.449, 10.72, 10.265], [-1.476, 5.081, 10.249], [-6.287, 10.687, 10.242], [-1.142, 2.233, 10.213], [-5.941, 7.874, 10.244], [2.305, 3.44, 11.102], [-2.5, 9.057, 11.016], [-0.131, 0.56, 10.961], [-4.927, 6.286, 11.114], [-0.119, 6.318, 11.114], [-4.904, 11.872, 11.124], [-2.443, 3.438, 11.081], [-7.337, 9.091, 11.072], [0.98, 4.75, 11.669], [-3.767, 10.341, 11.664], [1.135, 1.888, 11.575], [-3.594, 7.579, 11.515], [1.282, 7.582, 11.634], [-3.531, 13.144, 11.658], [-3.769, 4.749, 11.659], [-8.67, 10.37, 11.46], [3.707, 6.533, 12.543], [-1.145, 12.281, 12.74], [-1.274, 3.785, 12.65], [-6.252, 9.468, 12.717], [3.32, 3.858, 12.764], [-1.354, 9.374, 12.635], [-1.274, 6.678, 12.705], [-6.039, 12.259, 12.681], [2.491, 7.881, 13.342], [-2.494, 13.628, 13.335], [-0.107, 5.177, 13.37], [-4.927, 10.71, 13.389], [-0.048, 10.636, 13.274], [-5.106, 16.369, 13.759], [-2.281, 7.964, 13.818], [2.226, 2.215, 13.277], [1.301, 9.338, 13.925], [-4.027, 14.725, 13.867], [1.24, 6.5, 13.92], [-3.493, 11.988, 14.317], [-3.637, 6.428, 14.408], [-8.448, 11.877, 13.878], [0.959, 3.568, 14.221], [-3.832, 9.168, 14.126], [1.01, 6.78, 15.909], [0.096, 4.367, 16.045], [-0.891, 1.934, 15.994], [3.252, 5.143, 16.024], [-1.036, 8.644, 15.968], [-1.999, 6.07, 15.888], [-2.954, 3.616, 15.85], [-3.106, 10.41, 15.864], [-4.106, 7.976, 15.923], [-5.018, 5.519, 15.989], [-5.243, 12.199, 15.843], [-6.221, 9.735, 15.991], [-2.171, 12.874, 15.997], [2.275, 2.715, 15.993], [-8.259, 11.548, 15.903], [-4.265, 14.686, 15.918], [2.598, 7.242, 18.188], [1.642, 4.783, 18.239], [0.733, 2.302, 18.226], [-0.192, -0.149, 18.214], [0.51, 8.99, 18.202], [-0.456, 6.534, 18.22], [-1.401, 4.074, 18.228], [-1.624, 10.75, 18.206], [-2.557, 8.29, 18.167], [-3.487, 5.826, 18.203], [-3.725, 12.526, 18.184], [-4.656, 10.075, 18.155], [-5.593, 7.598, 18.222], [-5.822, 14.277, 18.204], [-6.763, 11.835, 18.208], [-7.703, 9.368, 18.197], [1.083, 6.891, 20.468], [0.142, 4.429, 20.468], [-0.799, 1.967, 20.468], [3.195, 5.133, 20.468], [-1.028, 8.65, 20.468], [-1.97, 6.188, 20.468], [-2.911, 3.726, 20.468], [-3.14, 10.409, 20.468], [-4.081, 7.947, 20.468], [-5.022, 5.484, 20.468], [-5.252, 12.168, 20.468], [-6.193, 9.705, 20.468], [-2.199, 12.871, 20.468], [2.254, 2.67, 20.468], [-8.305, 11.464, 20.468], [-4.31, 14.63, 20.468], [2.61, 7.243, 22.704], [1.668, 4.781, 22.704], [0.727, 2.319, 22.704], [-0.214, -0.144, 22.704], [0.498, 9.002, 22.704], [-0.443, 6.54, 22.704], [-1.384, 4.077, 22.704], [-1.614, 10.761, 22.704], [-2.555, 8.298, 22.704], [-3.496, 5.836, 22.704], [-3.725, 12.519, 22.704], [-4.666, 10.057, 22.704], [-5.608, 7.595, 22.704], [-5.837, 14.278, 22.704], [-6.778, 11.816, 22.704], [-7.719, 9.354, 22.704]]}, "structure_relaxed_by_DFT": {"cell_angstrom": [[4.935, 5.628, 0.0], [-9.617, 11.256, 0.0], [0.0, 0.0, 28.203]], "elements": ["O", "O", "O", "O", "O", "O", "O", "O", "W", "W", "W", "W", "W", "W", "W", "W", "O", "O", "O", "O", "O", "O", "O", "O", "O", "O", "O", "O", "O", "O", "O", "O", "W", "W", "W", "W", "W", "W", "W", "W", "O", "O", "O", "O", "O", "O", "O", "O", "O", "O", "O", "O", "O", "O", "O", "O", "W", "W", "W", "W", "W", "W", "W", "W", "O", "O", "O", "O", "O", "O", "O", "O", "O", "O", "O", "O", "O", "O", "O", "O", "W", "W", "W", "W", "W", "W", "W", "W", "O", "O", "O", "O", "O", "O", "O", "O", "W", "W", "W", "W", "W", "W", "W", "W", "W", "W", "W", "W", "W", "W", "W", "W", "W", "W", "W", "W", "W", "W", "W", "W", "W", "W", "W", "W", "W", "W", "W", "W", "W", "W", "W", "W", "W", "W", "W", "W", "W", "W", "W", "W", "W", "W", "W", "W", "W", "W", "W", "W", "W", "W", "W", "W", "W", "W", "W", "W", "W", "W", "W", "W"], "positions_angstrom": [[3.621, 4.929, 5.549], [-1.187, 10.557, 5.549], [-1.42, 2.068, 5.564], [-6.228, 7.696, 5.564], [-1.287, 7.755, 5.54], [-6.096, 13.383, 5.54], [-1.173, 4.89, 5.5], [-5.982, 10.518, 5.5], [2.472, 6.156, 6.347], [-2.337, 11.784, 6.347], [-0.227, 3.298, 6.296], [-5.036, 8.926, 6.296], [-0.156, 9.03, 6.317], [-4.964, 14.658, 6.317], [-2.28, 6.177, 6.277], [-7.088, 11.805, 6.277], [1.093, 7.518, 6.783], [-3.715, 13.146, 6.783], [1.204, 4.653, 6.818], [-3.605, 10.281, 6.818], [-3.592, 4.696, 6.73], [-8.4, 10.324, 6.73], [1.031, 1.823, 6.776], [-3.777, 7.451, 6.776], [-1.192, 3.767, 7.881], [-6.001, 9.395, 7.881], [-1.31, 6.621, 7.881], [-6.119, 12.249, 7.881], [3.46, 6.588, 7.936], [-1.348, 12.216, 7.936], [-1.152, 9.449, 7.915], [-5.96, 15.077, 7.915], [-2.502, 5.08, 8.442], [-7.311, 10.708, 8.442], [0.036, 7.94, 8.478], [-4.773, 13.568, 8.478], [-0.069, 2.204, 8.479], [-4.878, 7.832, 8.479], [2.264, 5.066, 8.521], [-2.544, 10.694, 8.521], [-3.781, 6.236, 9.221], [-8.59, 11.864, 9.221], [1.415, 9.157, 9.251], [-3.394, 14.785, 9.251], [1.187, 3.401, 9.259], [-3.622, 9.029, 9.259], [0.926, 6.296, 9.335], [-3.883, 11.924, 9.335], [-1.056, 7.938, 10.221], [-5.858, 13.536, 10.284], [3.348, 5.058, 10.244], [-1.441, 10.747, 10.271], [-1.465, 5.105, 10.251], [-6.298, 10.699, 10.264], [-1.141, 2.254, 10.222], [-5.963, 7.904, 10.256], [2.311, 3.435, 11.086], [-2.491, 9.059, 11.014], [-0.13, 0.576, 10.94], [-4.938, 6.295, 11.113], [-0.112, 6.307, 11.103], [-4.904, 11.87, 11.112], [-2.46, 3.461, 11.067], [-7.353, 9.074, 11.078], [0.988, 4.754, 11.666], [-3.772, 10.329, 11.655], [1.15, 1.886, 11.566], [-3.61, 7.575, 11.518], [1.289, 7.581, 11.6], [-3.527, 13.138, 11.678], [-3.792, 4.759, 11.627], [-8.681, 10.367, 11.468], [3.709, 6.536, 12.539], [-1.136, 12.28, 12.755], [-1.301, 3.81, 12.643], [-6.257, 9.446, 12.675], [3.307, 3.862, 12.766], [-1.323, 9.392, 12.602], [-1.238, 6.698, 12.709], [-6.044, 12.226, 12.678], [2.508, 7.88, 13.318], [-2.474, 13.601, 13.404], [-0.099, 5.164, 13.368], [-4.944, 10.694, 13.358], [-0.042, 10.621, 13.312], [-5.104, 16.342, 13.694], [-2.257, 7.994, 13.747], [2.234, 2.193, 13.256], [1.332, 9.346, 13.894], [-4.024, 14.728, 13.846], [1.255, 6.49, 13.879], [-3.528, 11.945, 14.234], [-3.594, 6.489, 14.337], [-8.463, 11.863, 13.863], [0.947, 3.533, 14.16], [-3.79, 9.198, 14.101], [1.028, 6.793, 15.85], [0.089, 4.384, 15.98], [-0.893, 1.94, 15.945], [3.258, 5.132, 15.995], [-1.031, 8.638, 15.963], [-1.987, 6.094, 15.869], [-2.968, 3.627, 15.85], [-3.131, 10.424, 15.837], [-4.072, 7.968, 15.896], [-5.02, 5.509, 15.976], [-5.271, 12.196, 15.847], [-6.22, 9.741, 15.928], [-2.166, 12.883, 15.979], [2.244, 2.732, 15.957], [-8.27, 11.549, 15.873], [-4.244, 14.676, 15.89], [2.598, 7.25, 18.14], [1.641, 4.79, 18.19], [0.733, 2.31, 18.183], [-0.191, -0.15, 18.157], [0.505, 8.992, 18.16], [-0.462, 6.531, 18.166], [-1.398, 4.069, 18.172], [-1.624, 10.756, 18.163], [-2.57, 8.296, 18.128], [-3.49, 5.83, 18.159], [-3.727, 12.534, 18.141], [-4.653, 10.078, 18.109], [-5.596, 7.602, 18.163], [-5.821, 14.289, 18.166], [-6.76, 11.841, 18.156], [-7.701, 9.371, 18.158], [1.085, 6.894, 20.421], [0.144, 4.432, 20.421], [-0.797, 1.97, 20.421], [3.197, 5.135, 20.421], [-1.026, 8.653, 20.421], [-1.968, 6.191, 20.421], [-2.909, 3.728, 20.421], [-3.138, 10.412, 20.421], [-4.079, 7.949, 20.421], [-5.02, 5.487, 20.421], [-5.25, 12.17, 20.421], [-6.191, 9.708, 20.421], [-2.197, 12.874, 20.421], [2.256, 2.673, 20.421], [-8.303, 11.467, 20.421], [-4.308, 14.632, 20.421], [2.612, 7.246, 22.656], [1.67, 4.784, 22.656], [0.729, 2.321, 22.656], [-0.212, -0.141, 22.656], [0.5, 9.004, 22.656], [-0.441, 6.542, 22.656], [-1.382, 4.08, 22.656], [-1.612, 10.763, 22.656], [-2.553, 8.301, 22.656], [-3.494, 5.839, 22.656], [-3.723, 12.522, 22.656], [-4.664, 10.06, 22.656], [-5.606, 7.598, 22.656], [-5.835, 14.281, 22.656], [-6.776, 11.818, 22.656], [-7.717, 9.356, 22.656]]}, "notes_on_the_results": {"warnings": ["The ceramic's top, from which the height is taken, is at its highest O, and 0.32 Å above the bare face's. Of the atoms in its outer 1 Å, 3 of 8 O have risen by 0.14 to 0.37 Å, 7 of 8 W have risen by 0.10 to 0.54 Å and 2 of 8 O have sunk by 0.11 to 0.15 Å. The rest have kept their heights within 0.1 Å."]}, "run_times": ["search of a film's placings with PET-MAD (160 atoms): 105 s on 16 vCPUs (Intel Xeon).", "r²SCAN+rVV10 relaxation of a slab, 5 runs (64 to 160 atoms): 104 to 2,149 s each on 16 vCPUs (AMD EPYC, Intel Xeon)."]}